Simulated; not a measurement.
{"formula": "CaRh3Ga2", "space_group": "P6/mmm", "property": "plasma frequency and Fermi velocity", "method": {"name": "r²SCAN", "program": "The DFT code and BoltzTraP2 26.3.1", "known_error": "In our tests on 28 metals, its plasma frequencies missed the measured ones by 13% in the median and were mostly too high, most of all in the magnets Fe and FeSn, at 1.7 and 2.6 times the measured."}, "notes": ["BoltzTraP2 interpolated the bands from 429 irreducible k-points. The sums over the Fermi surface are at 300 K, without spin–orbit coupling. The plasma frequency is Drude's, unscreened. All electrons are taken to have one mean free path λ, which isn't calculated. Correlations that make electrons heavier are left out."], "structure": {"cell": {"a": 5.587, "c": 3.791}, "sites": [["Ca", "1a", 0, 0, 0], ["Rh", "3g", 0.5, 0, 0.5], ["Ga", "2c", "1/3", "2/3", 0]], "relaxed_in": "r²SCAN", "starting_structure": "a calculated one from the Open Quantum Materials Database"}, "values": {"plasma_frequency_eV": 5.29, "rms_fermi_velocity_1e5_m_per_s": 5.98, "resistivity_times_mean_free_path_1e-16_ohm_m2": 12.2, "lowest_plasma_frequency_eV": 3.41, "highest_plasma_frequency_eV": 7.8, "resistivity_times_mean_free_path_along_best_axis_1e-16_ohm_m2": 6.27, "resistivity_times_mean_free_path_along_worst_axis_1e-16_ohm_m2": 23.1}, "ground_state": {"method": "r²SCAN", "program": "dft", "energy_above_hull_meV_per_atom": 3, "magnetic_order": "none"}, "notes_on_the_results": {"notes": ["The plasma frequency is 3.41 eV in the ab plane and 7.80 along c, with a root mean square of 5.29. On their own k-mesh, these sums have 0.51 states per eV and atom at the Fermi level.", "The resistivity times λ is 23.1 × 10⁻¹⁶ Ω m² in the ab plane and 6.27 along c, with a harmonic mean of 12.2."]}, "run_times": {"this_property": ["r²SCAN single point with band energies, 4 runs (6 atoms, 539 k-points): from 12 s (bands at 84 k-points) to 26 s (bands at 320 k-points) on 4 vCPUs (AMD EPYC), summing to 75 s.", "r²SCAN single point with band energies (6 atoms, 539 k-points, bands at 429 k-points): 11 s on 16 vCPUs (AMD EPYC).", "BoltzTraP2, band interpolation and Boltzmann transport, 3 runs (6 atoms, 5 bands): from 6 s (429 irreducible k-points) to 8 s (84 irreducible k-points) on 4 vCPUs (AMD EPYC), summing to 21 s.", "Together these used 9.3 vCPU-minutes."]}}